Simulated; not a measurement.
{"formula": "LaIr2Sn2", "space_group": "I4/mmm", "property": "Mössbauer parameters", "of": {"nucleus": "119Sn"}, "method": {"name": "r²SCAN", "program": "dft", "known_error": "In our tests its isomer shifts missed 27 measured ones by 0.12 mm/s on average, and its splittings were typically a quarter off, and too large for tin(II)."}, "notes": ["The parameters are for atoms at rest. Velocities are for the γ ray of 23.87 keV. The splitting has the sign of eQVzz, for the excited level's tabulated quadrupole moment Q of −132 mb (Stone, IAEA, INDC(NDS)-0833, 2021).", "The isomer shift is against CaSnO₃ or SnO₂, from the density at the nucleus by a straight line that is fitted to the measured shifts of 27 sites. How well it ranks similar crystals hasn't been tested.", "Spin–orbit coupling is left out, which can move the gradients at and beside Ir and Sn. In our tests it moved some heavy elements' by next to nothing, and Bi's in Bi₂Se₃ by over half."], "caution": "The crystal's structure or ground state is in some doubt; see the notes after the results.", "structure": {"cell": {"a": 4.486, "c": 10.983}, "sites": [["La", "2a", 0, 0, 0], ["Ir", "4e", 0, 0, 0.386], ["Sn", "4d", 0, 0.5, 0.25]], "relaxed_in": "r²SCAN", "starting_structure": "a calculated one from the Alexandria database"}, "values": {"sites": {"Sn": {"isomer_shift_mm_per_s": 1.52, "quadrupole_splitting_mm_per_s": 0.4, "Vzz_1e21_V_per_m2": -4.79, "asymmetry": 0, "Vzz_axis": "along c"}}}, "ground_state": {"method": "r²SCAN", "program": "dft", "energy_above_hull_meV_per_atom": 65, "magnetic_order": "none"}, "notes_on_the_results": {"notes": ["By Löwdin's projections, Sn's valence shell holds 1.33 s and 2.75 p electrons, of which the p orbital along the axis of Vzz holds 0.99 electrons, and the two across it 0.88 each on average. These counts move charge from anions to cations, so they compare only between sites with like neighbours, and to about 0.03 electron. In our tests an imbalance of under 0.2 electron followed the gradient poorly. In a few test crystals an s electron was worth about +3.6 mm/s of shift, and a p electron −0.4.", "The remaining notes are on the crystal's structure and ground state.", "The crystal lies 65 meV per atom above another structure of this formula, one built by analogy with a form of LaIr₂Ge₂, in space group P4/nmm."]}, "run_times": {"this_property": ["r²SCAN single point with electric field gradients, 2 runs (5 atoms): 27 s (1,600 k-points) and 52 s (3,888 k-points) on 4 vCPUs (Intel Xeon).", "r²SCAN single point (5 atoms, 864 k-points): 36 s on 4 vCPUs (Intel Xeon).", "Together these used 7.7 vCPU-minutes."]}}